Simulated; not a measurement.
{"formula": "SrAu4Si2", "space_group": "Cmmm", "property": "Mössbauer parameters", "of": {"nucleus": "197Au"}, "method": {"name": "r²SCAN", "program": "dft", "known_error": "Those of linear gold(I) were 11 to 38% too small, and those of square-planar gold(III) up to 1.9 mm/s off, most of all where the measured one is near zero."}, "notes": ["Spin–orbit coupling is left out, which can move the gradients at and beside Au. In our tests it moved some heavy elements' by next to nothing, and Bi's in Bi₂Se₃ by over half.", "The line was fitted to shifts from −1.47 to +2.45 mm/s, so one outside that range may be further off."], "values": {"sites": {"Au1": {"isomer_shift_mm_per_s": null, "quadrupole_splitting_mm_per_s": -1.43, "Vzz_1e21_V_per_m2": -12.9, "asymmetry": 0.52, "Vzz_axis": "along c"}, "Au2": {"isomer_shift_mm_per_s": null, "quadrupole_splitting_mm_per_s": -1.45, "Vzz_1e21_V_per_m2": -12.8, "asymmetry": 0.66, "Vzz_axis": "along a"}}}, "structure": {"cell": {"a": 4.482, "b": 13.304, "c": 4.544}, "sites": [["Sr", "2a", 0, 0, 0], ["Au", "4i", 0, 0.327, 0], ["Au", "4j", 0, 0.1764, 0.5], ["Si", "4j", 0, 0.4072, 0.5]], "relaxed_in": "r²SCAN", "starting_structure": "a calculated one from the Alexandria database"}, "ground_state": {"method": "r²SCAN", "program": "dft", "energy_above_hull_meV_per_atom": 14, "magnetic_order": "none"}, "notes_on_the_results": {"notes": ["The parameters are for atoms at rest. Velocities are for the γ ray of 77.3 keV. The splitting has the sign of eQVzz, for the ground level's tabulated quadrupole moment Q of +547 mb (Stone, IAEA, INDC(NDS)-0833, 2021). A site's number counts its element's sites in the structure's order.", "At Au1 the isomer shift comes out as +2.57 mm/s.", "At Au2 the isomer shift comes out as +2.35 mm/s.", "By Löwdin's projections in the DFT code, Au1's d orbitals hold 9.68 electrons, and dxy + dx²−y² − (dxz + dyz)/2 − dz² is +0.09, with z along the axis of Vzz; Au2's d orbitals hold 9.65 electrons, and dxy + dx²−y² − (dxz + dyz)/2 − dz² is +0.08, with z along the axis of Vzz. These counts move charge from anions to cations, so they compare only between sites with like neighbours, and to about 0.03 electron. A positive imbalance makes Vzz more positive, but uneven p orbitals, which aren't counted, often outweigh it.", "The isomer shift is against a source in Pt, from the density at the nucleus by a straight line that is fitted to the measured shifts of 12 sites. It misses those by nearly a fifth of their range, so the shift isn't given as a value."]}, "run_times": {"this_property": ["r²SCAN single point with electric field gradients (7 atoms, 3,000 k-points): 97 s on 4 vCPUs (Intel Xeon).", "r²SCAN single point with electric field gradients on a coarser k-mesh as a check (7 atoms, 1,350 k-points): 38 s on 4 vCPUs (Intel Xeon).", "r²SCAN single point (7 atoms, 648 k-points): 23 s on 4 vCPUs (AMD EPYC).", "Together these used 11 vCPU-minutes."]}}